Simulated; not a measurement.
{"material": "amorphous Hf₀.₉Si₀.₁O₂ on InP", "family": "amorphous insulators on silicon, germanium and other cubic channels", "design": {"channel": "InP", "host": "Hf", "guest": "Si", "share": 0.1, "nitrogen": 0}, "what": "one periodic stack of amorphous Hf₀.₉Si₀.₁O₂ and InP(001), with two interfaces", "formula": "Hf42In48O106P40Si5", "method": "A stack is periodic, with two abrupt interfaces on InP(001), and has no native oxide, interlayer, hydrogen or fixed charge. Both of the channel's faces end in In. The insulator has just enough extra anions to take the electrons of the faces' cut bonds. The insulator was melted and quenched between the faces by the learned potential PET-MAD, with every mass set to 25 u, under restraints that keep the channel whole, its back bonds free of anions, the anions apart and the film unpolarised. Then r²SCAN relaxed it for up to about eight steps at one k-point, with the channel's inner planes held, and lined up the two sides by the potentials at their atoms. The insulator's edges are medians over 6 cells of the glass alone, which PET-MAD quenched and r²SCAN relaxed. They are from PBE0 with 1/ε∞ of exact exchange, in one snapshot of PET-MAD's zero-point and 300 K vibrations. The channel's edges are HSE06's at r²SCAN's lattice, with the valence edge raised as spin–orbit coupling raises r²SCAN's. The code is our DFT code, but for the channel's lattice and spin–orbit shift and the glass's ε∞, which are VASP's.", "check_against_measurements": {"summary": "This method failed its check, against internal photoemission from one group on 12 channels and photoemission from seven groups on silicon. Between channels, a change in the insulator's conduction edge over the channel's valence edge was 0.68 eV off (root mean square), where 0.5 was allowed and predicting no change gives 0.70. A change of insulator was 0.69 eV off for electrons, against 0.64, and 0.87 for holes, against 0.92. Without silica, both were about twice as far off as predicting no change. Against internal photoemission, the conduction edges of insulators other than silica lay 0.5 eV too low on silicon, on average, and 0.5 eV too high on germanium. Barriers for holes were 0.7 eV too high on average, and Al₂O₃'s and HfO₂'s on silicon 0.9 to 2.3 eV too high. Nine of the alloy channels weren't compared, SiGe among them. The channel's gap, which the barrier for electrons subtracts, is unchecked, as are the density, the permittivity and the bonds.", "properties": {}}, "caveats": ["The potential feels no long-range field, and it sets where the ions near the interface end up, and so the interface's dipole. Melting eight pairs again in r²SCAN moved their mean barriers by up to 0.7 eV, and the standard errors leave that out.", "A stack has a gap if r²SCAN gives it over 0.3 eV at its one k-point. The others are averaged in, and the mean is unsound if they are the majority.", "By our own rule, a cell is partly crystallised if its cations' strongest Bragg peak is over half a perfect crystal's. Glassy ones have 0.15 to 0.4 of it, and some lie between.", "The hybrid's gaps of these glasses can miss those of real films by about 2 eV either way. Silica's is 9.9 eV against a measured 8.9 (Afanas'ev and Stesmans, 2000)."], "this_stack": {"electron_barrier_ev": 2.787, "hole_barrier_ev": 2.361, "r2scan_gap_at_one_k_point_ev": 1.455}, "mean_of_all_stacks": {"electron_barrier_ev": 2.869, "hole_barrier_ev": 2.281, "percent_with_a_gap": 100.0}, "partly_crystallised": false, "strongest_bragg_peak_of_the_cations": 0.19, "mean_atom_of_the_channel_faces": {"bonds_to_insulator_anions": 2.375, "bonds_to_insulator_cations": 0.188, "bonds_along_the_face": 0.0, "share_with_under_four_bonds": 0.0}, "largest_force_left_ev_angstrom": 0.142, "quench_ps": 13.8, "structure_from_learned_potential": {"lattice_angstrom": [[11.81, 0.0, 0.0], [0.0, 11.81, 0.0], [0.0, 0.0, 32.791]], "sites_fractional": [["In", 0.9941, 0.0069, 0.4655], ["In", 0.276, 0.2957, 0.4468], ["In", 0.9777, 0.4779, 0.4532], ["In", 0.271, 0.757, 0.4435], ["In", 0.491, 0.0045, 0.4499], ["In", 0.7303, 0.2331, 0.4624], ["In", 0.549, 0.4754, 0.4583], ["In", 0.7119, 0.7521, 0.4454], ["P", 0.1207, 0.3835, 0.4044], ["P", 0.3708, 0.1362, 0.4068], ["P", 0.1184, 0.8797, 0.4091], ["P", 0.3919, 0.6115, 0.4085], ["P", 0.6388, 0.359, 0.4034], ["P", 0.8729, 0.1208, 0.4132], ["P", 0.6093, 0.884, 0.4005], ["P", 0.8678, 0.6278, 0.4105], ["In", 0.9975, 0.245, 0.3628], ["In", 0.2449, 0.9997, 0.362], ["In", 0.0002, 0.751, 0.3627], ["In", 0.2541, 0.5066, 0.3607], ["In", 0.5004, 0.2506, 0.3595], ["In", 0.755, 0.004, 0.3614], ["In", 0.4926, 0.7426, 0.3589], ["In", 0.7517, 0.5005, 0.3607], ["P", 0.125, 0.125, 0.3151], ["P", 0.375, 0.375, 0.3151], ["P", 0.125, 0.625, 0.3151], ["P", 0.375, 0.875, 0.3151], ["P", 0.625, 0.125, 0.3151], ["P", 0.875, 0.375, 0.3151], ["P", 0.625, 0.625, 0.3151], ["P", 0.875, 0.875, 0.3151], ["In", 0.0, 0.0, 0.2701], ["In", 0.25, 0.25, 0.2701], ["In", 0.0, 0.5, 0.2701], ["In", 0.25, 0.75, 0.2701], ["In", 0.5, 0.0, 0.2701], ["In", 0.75, 0.25, 0.2701], ["In", 0.5, 0.5, 0.2701], ["In", 0.75, 0.75, 0.2701], ["P", 0.125, 0.375, 0.2251], ["P", 0.375, 0.125, 0.2251], ["P", 0.125, 0.875, 0.2251], ["P", 0.375, 0.625, 0.2251], ["P", 0.625, 0.375, 0.2251], ["P", 0.875, 0.125, 0.2251], ["P", 0.625, 0.875, 0.2251], ["P", 0.875, 0.625, 0.2251], ["In", 0.0, 0.25, 0.1801], ["In", 0.25, 0.0, 0.1801], ["In", 0.0, 0.75, 0.1801], ["In", 0.25, 0.5, 0.1801], ["In", 0.5, 0.25, 0.1801], ["In", 0.75, 0.0, 0.1801], ["In", 0.5, 0.75, 0.1801], ["In", 0.75, 0.5, 0.1801], ["P", 0.125, 0.125, 0.1351], ["P", 0.375, 0.375, 0.1351], ["P", 0.125, 0.625, 0.1351], ["P", 0.375, 0.875, 0.1351], ["P", 0.625, 0.125, 0.1351], ["P", 0.875, 0.375, 0.1351], ["P", 0.625, 0.625, 0.1351], ["P", 0.875, 0.875, 0.1351], ["In", 0.0051, 0.9927, 0.09], ["In", 0.2526, 0.2479, 0.0921], ["In", 0.9928, 0.5101, 0.0937], ["In", 0.2537, 0.7492, 0.0896], ["In", 0.5102, 0.9951, 0.0885], ["In", 0.7441, 0.2502, 0.0892], ["In", 0.5063, 0.4957, 0.0913], ["In", 0.7537, 0.7545, 0.0866], ["P", 0.129, 0.3904, 0.0563], ["P", 0.386, 0.1315, 0.0479], ["P", 0.1326, 0.8754, 0.0435], ["P", 0.3906, 0.6258, 0.0478], ["P", 0.6318, 0.3818, 0.0409], ["P", 0.8735, 0.1178, 0.046], ["P", 0.6452, 0.8887, 0.0367], ["P", 0.8958, 0.6377, 0.0437], ["In", 0.9907, 0.2702, 0.0179], ["In", 0.2792, 0.9919, 0.0051], ["In", 0.0379, 0.7363, 0.9924], ["In", 0.2472, 0.5106, 0.0083], ["In", 0.4709, 0.2882, 0.0029], ["In", 0.8074, 0.9955, 0.9865], ["In", 0.5168, 0.7481, 0.0021], ["In", 0.7768, 0.5074, 0.0011], ["Hf", 0.4935, 0.1617, 0.8955], ["Hf", 0.2017, 0.0453, 0.8947], ["O", 0.8724, 0.9615, 0.5139], ["O", 0.9449, 0.7439, 0.7373], ["O", 0.7802, 0.6176, 0.8838], ["O", 0.1166, 0.2772, 0.9738], ["O", 0.6157, 0.411, 0.6272], ["Hf", 0.8852, 0.493, 0.8601], ["O", 0.6655, 0.2636, 0.6846], ["O", 0.8455, 0.3717, 0.5719], ["O", 0.4929, 0.214, 0.6337], ["O", 0.0406, 0.9676, 0.8895], ["Hf", 0.819, 0.1014, 0.6247], ["O", 0.9565, 0.5097, 0.9158], ["O", 0.9777, 0.0847, 0.7072], ["Hf", 0.9841, 0.1356, 0.7671], ["Hf", 0.9225, 0.8495, 0.9105], ["O", 0.3116, 0.8217, 0.7312], ["O", 0.48, 0.7081, 0.9385], ["Hf", 0.2672, 0.704, 0.7673], ["Hf", 0.68, 0.6813, 0.5355], ["Hf", 0.7396, 0.8395, 0.6377], ["O", 0.9594, 0.5235, 0.7344], ["O", 0.041, 0.144, 0.5087], ["O", 0.3787, 0.0259, 0.6174], ["Hf", 0.2194, 0.9664, 0.636], ["Hf", 0.7024, 0.0006, 0.5308], ["O", 0.6589, 0.9227, 0.7489], ["O", 0.0557, 0.2832, 0.5733], ["O", 0.5608, 0.2872, 0.8608], ["O", 0.2276, 0.285, 0.5078], ["Hf", 0.9379, 0.1404, 0.8862], ["Hf", 0.6386, 0.3973, 0.7205], ["Hf", 0.1505, 0.6171, 0.5403], ["O", 0.1028, 0.9025, 0.6739], ["O", 0.686, 0.8368, 0.5071], ["O", 0.7149, 0.9839, 0.598], ["O", 0.0452, 0.5603, 0.8442], ["Hf", 0.9606, 0.8958, 0.7015], ["O", 0.9183, 0.7629, 0.6585], ["Hf", 0.5188, 0.6514, 0.8022], ["O", 0.8998, 0.3397, 0.4817], ["O", 0.8281, 0.6299, 0.5517], ["O", 0.7773, 0.1265, 0.8597], ["O", 0.1919, 0.6432, 0.9696], ["Hf", 0.2514, 0.2683, 0.9375], ["O", 0.6983, 0.2217, 0.6058], ["Hf", 0.1185, 0.5805, 0.8994], ["O", 0.2967, 0.2536, 0.5804], ["O", 0.2723, 0.4065, 0.729], ["O", 0.3583, 0.8288, 0.5646], ["O", 0.0706, 0.2689, 0.7387], ["O", 0.0369, 0.7281, 0.9236], ["O", 0.3285, 0.3779, 0.9812], ["Si", 0.611, 0.2751, 0.6398], ["Hf", 0.9865, 0.917, 0.5587], ["O", 0.3999, 0.3989, 0.4794], ["O", 0.7445, 0.6595, 0.6356], ["O", 0.0864, 0.3802, 0.6665], ["Hf", 0.7611, 0.7443, 0.8384], ["Si", 0.6033, 0.4208, 0.8602], ["O", 0.8407, 0.0068, 0.9212], ["O", 0.4714, 0.6288, 0.6492], ["O", 0.3846, 0.5651, 0.7752], ["Hf", 0.1071, 0.433, 0.7245], ["O", 0.9075, 0.3972, 0.9837], ["O", 0.0733, 0.5469, 0.4969], ["O", 0.68, 0.7189, 0.7832], ["O", 0.6216, 0.0922, 0.9276], ["O", 0.7409, 0.7692, 0.7034], ["O", 0.057, 0.7534, 0.5702], ["O", 0.431, 0.2289, 0.9457], ["O", 0.9922, 0.9554, 0.7657], ["O", 0.8553, 0.6104, 0.8122], ["O", 0.8565, 0.8288, 0.5882], ["Hf", 0.0008, 0.3475, 0.9312], ["Hf", 0.7163, 0.2389, 0.8131], ["Hf", 0.6697, 0.361, 0.5576], ["O", 0.6482, 0.3474, 0.7753], ["Hf", 0.055, 0.9179, 0.8206], ["O", 0.7715, 0.175, 0.529], ["O", 0.3635, 0.899, 0.4726], ["O", 0.6269, 0.0766, 0.4815], ["O", 0.6228, 0.1106, 0.7955], ["Hf", 0.8568, 0.6263, 0.6948], ["O", 0.8279, 0.9703, 0.6665], ["O", 0.3589, 0.8437, 0.9869], ["O", 0.2649, 0.6528, 0.8901], ["O", 0.9144, 0.5335, 0.6461], ["O", 0.9204, 0.8251, 0.8449], ["O", 0.167, 0.4174, 0.9159], ["O", 0.3235, 0.1629, 0.8835], ["Hf", 0.3485, 0.3755, 0.5383], ["Si", 0.3675, 0.5027, 0.7298], ["O", 0.5068, 0.9986, 0.8719], ["O", 0.6723, 0.628, 0.9728], ["O", 0.3769, 0.7476, 0.8169], ["O", 0.4801, 0.9421, 0.7943], ["O", 0.6138, 0.5272, 0.5602], ["O", 0.5356, 0.0113, 0.5596], ["O", 0.598, 0.7477, 0.5841], ["Hf", 0.6919, 0.9931, 0.8858], ["O", 0.6617, 0.3708, 0.4981], ["Hf", 0.4167, 0.7537, 0.6862], ["O", 0.2247, 0.9691, 0.834], ["O", 0.7262, 0.5322, 0.7116], ["O", 0.5883, 0.712, 0.8558], ["Hf", 0.6011, 0.5841, 0.6197], ["O", 0.3185, 0.6175, 0.708], ["O", 0.0183, 0.0934, 0.8256], ["O", 0.0967, 0.9225, 0.5087], ["O", 0.1496, 0.9874, 0.5806], ["O", 0.307, 0.8934, 0.9016], ["O", 0.0438, 0.5376, 0.5846], ["O", 0.1501, 0.572, 0.7621], ["O", 0.2828, 0.5178, 0.5546], ["O", 0.5645, 0.8492, 0.6549], ["O", 0.7373, 0.3971, 0.849], ["O", 0.5467, 0.5025, 0.8268], ["Hf", 0.9236, 0.2529, 0.5317], ["O", 0.3136, 0.0722, 0.5339], ["Hf", 0.6288, 0.6407, 0.914], ["Hf", 0.925, 0.6681, 0.5998], ["O", 0.5273, 0.7315, 0.737], ["Hf", 0.0599, 0.2059, 0.6764], ["O", 0.9363, 0.0664, 0.5865], ["O", 0.9147, 0.2023, 0.941], ["O", 0.7453, 0.8254, 0.8994], ["O", 0.6275, 0.6246, 0.4797], ["Hf", 0.4755, 0.8856, 0.601], ["Hf", 0.3174, 0.752, 0.9345], ["O", 0.3344, 0.8373, 0.6439], ["Hf", 0.3825, 0.9059, 0.8408], ["Si", 0.6114, 0.9769, 0.7912], ["O", 0.2296, 0.7343, 0.5047], ["O", 0.9374, 0.3215, 0.8725], ["Si", 0.6532, 0.7876, 0.7397], ["O", 0.1089, 0.1906, 0.8997], ["O", 0.5043, 0.2998, 0.5551], ["O", 0.1224, 0.7692, 0.7974], ["O", 0.9224, 0.2404, 0.643], ["O", 0.4856, 0.4536, 0.7146], ["O", 0.5899, 0.4808, 0.9046], ["O", 0.2371, 0.0823, 0.9534], ["Hf", 0.003, 0.6413, 0.7816], ["Hf", 0.9784, 0.4007, 0.6129], ["O", 0.1854, 0.1224, 0.655], ["Hf", 0.2671, 0.9036, 0.5235], ["O", 0.912, 0.8562, 0.9731], ["Hf", 0.4372, 0.1471, 0.5807], ["Hf", 0.1736, 0.165, 0.5489], ["O", 0.6911, 0.9163, 0.8272], ["O", 0.8477, 0.2139, 0.7784]]}, "structure_after_r2scan": {"lattice_angstrom": [[11.81, 0.0, 0.0], [0.0, 11.81, 0.0], [0.0, 0.0, 32.791]], "sites_fractional": [["In", 0.9881, 0.0028, 0.4632], ["In", 0.272, 0.2922, 0.4456], ["In", 0.9737, 0.4752, 0.4515], ["In", 0.2651, 0.7526, 0.4402], ["In", 0.4861, 0.9972, 0.4489], ["In", 0.7246, 0.2288, 0.4608], ["In", 0.545, 0.471, 0.4589], ["In", 0.7075, 0.7441, 0.4485], ["P", 0.1181, 0.381, 0.4031], ["P", 0.369, 0.1333, 0.4061], ["P", 0.1153, 0.8783, 0.4069], ["P", 0.3905, 0.6076, 0.4081], ["P", 0.636, 0.3584, 0.403], ["P", 0.8686, 0.1185, 0.4118], ["P", 0.609, 0.8761, 0.4011], ["P", 0.864, 0.6272, 0.4107], ["In", 0.9945, 0.2419, 0.3627], ["In", 0.2441, 0.998, 0.3615], ["In", 0.9972, 0.7485, 0.3622], ["In", 0.2525, 0.5041, 0.3605], ["In", 0.4984, 0.2488, 0.3595], ["In", 0.7512, 0.9995, 0.3618], ["In", 0.491, 0.7403, 0.3591], ["In", 0.7504, 0.4997, 0.361], ["P", 0.125, 0.125, 0.3151], ["P", 0.375, 0.375, 0.3151], ["P", 0.125, 0.625, 0.3151], ["P", 0.375, 0.875, 0.3151], ["P", 0.625, 0.125, 0.3151], ["P", 0.875, 0.375, 0.3151], ["P", 0.625, 0.625, 0.3151], ["P", 0.875, 0.875, 0.3151], ["In", 0.0, 0.0, 0.2701], ["In", 0.25, 0.25, 0.2701], ["In", 0.0, 0.5, 0.2701], ["In", 0.25, 0.75, 0.2701], ["In", 0.5, 0.0, 0.2701], ["In", 0.75, 0.25, 0.2701], ["In", 0.5, 0.5, 0.2701], ["In", 0.75, 0.75, 0.2701], ["P", 0.125, 0.375, 0.2251], ["P", 0.375, 0.125, 0.2251], ["P", 0.125, 0.875, 0.2251], ["P", 0.375, 0.625, 0.2251], ["P", 0.625, 0.375, 0.2251], ["P", 0.875, 0.125, 0.2251], ["P", 0.625, 0.875, 0.2251], ["P", 0.875, 0.625, 0.2251], ["In", 0.0, 0.25, 0.1801], ["In", 0.25, 0.0, 0.1801], ["In", 0.0, 0.75, 0.1801], ["In", 0.25, 0.5, 0.1801], ["In", 0.5, 0.25, 0.1801], ["In", 0.75, 0.0, 0.1801], ["In", 0.5, 0.75, 0.1801], ["In", 0.75, 0.5, 0.1801], ["P", 0.125, 0.125, 0.1351], ["P", 0.375, 0.375, 0.1351], ["P", 0.125, 0.625, 0.1351], ["P", 0.375, 0.875, 0.1351], ["P", 0.625, 0.125, 0.1351], ["P", 0.875, 0.375, 0.1351], ["P", 0.625, 0.625, 0.1351], ["P", 0.875, 0.875, 0.1351], ["In", 0.0023, 0.9931, 0.0892], ["In", 0.2553, 0.2454, 0.0923], ["In", 0.99, 0.5141, 0.093], ["In", 0.2528, 0.7483, 0.0895], ["In", 0.5109, 0.9912, 0.0879], ["In", 0.7426, 0.25, 0.0882], ["In", 0.5061, 0.4958, 0.0904], ["In", 0.7464, 0.7575, 0.0857], ["P", 0.1366, 0.3974, 0.0573], ["P", 0.3826, 0.1273, 0.0461], ["P", 0.1276, 0.8712, 0.0425], ["P", 0.3859, 0.6233, 0.046], ["P", 0.6275, 0.3785, 0.039], ["P", 0.8723, 0.1169, 0.043], ["P", 0.6415, 0.8903, 0.036], ["P", 0.8903, 0.6388, 0.0414], ["In", 0.0002, 0.2748, 0.023], ["In", 0.2705, 0.9892, 0.0036], ["In", 0.0268, 0.7422, 0.9894], ["In", 0.2463, 0.5092, 0.0046], ["In", 0.4658, 0.2821, 0.0002], ["In", 0.8583, 0.0467, 0.9693], ["In", 0.5005, 0.7605, 0.0023], ["In", 0.7774, 0.4997, 0.9996], ["Hf", 0.4879, 0.1556, 0.8918], ["Hf", 0.1989, 0.0319, 0.8908], ["O", 0.8669, 0.9573, 0.5117], ["O", 0.9287, 0.7346, 0.7363], ["O", 0.7719, 0.6111, 0.8792], ["O", 0.1043, 0.2567, 0.9714], ["O", 0.5956, 0.3773, 0.6334], ["Hf", 0.8751, 0.4856, 0.8577], ["O", 0.6592, 0.2239, 0.6837], ["O", 0.8411, 0.3656, 0.5689], ["O", 0.4922, 0.1745, 0.63], ["O", 0.0587, 0.9278, 0.8811], ["Hf", 0.8214, 0.0879, 0.6248], ["O", 0.9446, 0.4937, 0.9142], ["O", 0.9633, 0.0766, 0.7006], ["Hf", 0.9751, 0.1217, 0.7608], ["Hf", 0.9216, 0.8391, 0.903], ["O", 0.301, 0.8062, 0.7255], ["O", 0.4757, 0.6999, 0.9372], ["Hf", 0.2598, 0.6902, 0.7626], ["Hf", 0.6757, 0.6703, 0.5399], ["Hf", 0.7169, 0.833, 0.6308], ["O", 0.9452, 0.5125, 0.7307], ["O", 0.0351, 0.1381, 0.5056], ["O", 0.3631, 0.0126, 0.6109], ["Hf", 0.2106, 0.9544, 0.632], ["Hf", 0.6967, 0.9897, 0.5287], ["O", 0.6544, 0.9093, 0.7419], ["O", 0.051, 0.2783, 0.5693], ["O", 0.5498, 0.2788, 0.8541], ["O", 0.2222, 0.2778, 0.5059], ["Hf", 0.9286, 0.1447, 0.873], ["Hf", 0.6286, 0.3752, 0.7102], ["Hf", 0.1485, 0.6095, 0.5384], ["O", 0.0943, 0.894, 0.6705], ["O", 0.6852, 0.8258, 0.5059], ["O", 0.7134, 0.9835, 0.594], ["O", 0.0349, 0.5543, 0.8432], ["Hf", 0.9533, 0.8806, 0.6979], ["O", 0.9315, 0.7364, 0.6581], ["Hf", 0.5113, 0.6416, 0.7978], ["O", 0.8939, 0.3351, 0.4778], ["O", 0.8317, 0.6307, 0.5457], ["O", 0.763, 0.1281, 0.8511], ["O", 0.1867, 0.6385, 0.9653], ["Hf", 0.2441, 0.256, 0.936], ["O", 0.7, 0.2088, 0.6038], ["Hf", 0.1081, 0.5689, 0.8994], ["O", 0.2903, 0.2429, 0.5779], ["O", 0.2606, 0.3933, 0.7264], ["O", 0.352, 0.8117, 0.559], ["O", 0.0627, 0.2554, 0.7353], ["O", 0.016, 0.7088, 0.923], ["O", 0.3192, 0.3684, 0.9778], ["Si", 0.6059, 0.2393, 0.6386], ["Hf", 0.9814, 0.9086, 0.5558], ["O", 0.3961, 0.3916, 0.4783], ["O", 0.7436, 0.6606, 0.6242], ["O", 0.0797, 0.373, 0.6639], ["Hf", 0.7535, 0.7344, 0.8333], ["Si", 0.5957, 0.4117, 0.8552], ["O", 0.8529, 0.0024, 0.9031], ["O", 0.4815, 0.6211, 0.6449], ["O", 0.3769, 0.5522, 0.7707], ["Hf", 0.0965, 0.4206, 0.7219], ["O", 0.906, 0.3832, 0.9837], ["O", 0.0751, 0.5329, 0.4955], ["O", 0.6742, 0.7069, 0.7777], ["O", 0.6227, 0.0875, 0.9207], ["O", 0.7276, 0.7466, 0.6967], ["O", 0.0555, 0.7459, 0.5666], ["O", 0.4271, 0.2193, 0.9431], ["O", 0.9937, 0.945, 0.7598], ["O", 0.845, 0.5955, 0.808], ["O", 0.8587, 0.8248, 0.5879], ["Hf", 0.9895, 0.3336, 0.931], ["Hf", 0.7016, 0.2317, 0.8047], ["Hf", 0.666, 0.3463, 0.557], ["O", 0.6593, 0.3518, 0.7658], ["Hf", 0.0564, 0.9045, 0.8158], ["O", 0.7663, 0.1724, 0.5261], ["O", 0.3545, 0.8935, 0.4692], ["O", 0.6241, 0.0692, 0.4792], ["O", 0.6135, 0.1026, 0.7844], ["Hf", 0.8521, 0.6146, 0.6907], ["O", 0.8205, 0.9481, 0.6628], ["O", 0.3467, 0.8423, 0.9819], ["O", 0.252, 0.6438, 0.8872], ["O", 0.8986, 0.5196, 0.6413], ["O", 0.9157, 0.8103, 0.837], ["O", 0.1543, 0.4024, 0.9144], ["O", 0.315, 0.1584, 0.8818], ["Hf", 0.3429, 0.3668, 0.5373], ["Si", 0.3589, 0.487, 0.7261], ["O", 0.5022, 0.9978, 0.8646], ["O", 0.683, 0.6104, 0.9654], ["O", 0.3684, 0.7373, 0.8115], ["O", 0.4767, 0.9269, 0.788], ["O", 0.6253, 0.5146, 0.5688], ["O", 0.5272, 0.0, 0.555], ["O", 0.6055, 0.7787, 0.5801], ["Hf", 0.6887, 0.988, 0.8783], ["O", 0.6553, 0.3652, 0.4983], ["Hf", 0.4087, 0.7411, 0.6812], ["O", 0.2262, 0.9644, 0.8273], ["O", 0.7032, 0.5144, 0.6888], ["O", 0.5804, 0.7038, 0.8507], ["Hf", 0.6178, 0.5479, 0.6317], ["O", 0.3141, 0.6001, 0.7022], ["O", 0.0072, 0.0795, 0.8208], ["O", 0.0889, 0.9129, 0.5044], ["O", 0.1463, 0.9731, 0.5758], ["O", 0.3088, 0.8812, 0.8958], ["O", 0.0412, 0.5308, 0.5825], ["O", 0.1376, 0.5628, 0.7571], ["O", 0.2815, 0.5112, 0.5525], ["O", 0.5482, 0.8455, 0.6528], ["O", 0.7294, 0.3865, 0.8442], ["O", 0.5409, 0.4916, 0.8209], ["Hf", 0.9186, 0.2496, 0.528], ["O", 0.3054, 0.0643, 0.5288], ["Hf", 0.6219, 0.6308, 0.9111], ["Hf", 0.9229, 0.662, 0.5969], ["O", 0.5189, 0.7185, 0.7323], ["Hf", 0.0539, 0.1977, 0.6725], ["O", 0.9381, 0.0561, 0.586], ["O", 0.893, 0.1903, 0.9344], ["O", 0.7417, 0.8215, 0.8931], ["O", 0.621, 0.6168, 0.4834], ["Hf", 0.4621, 0.8729, 0.5967], ["Hf", 0.3133, 0.7422, 0.9309], ["O", 0.3227, 0.821, 0.6387], ["Hf", 0.3795, 0.8962, 0.8353], ["Si", 0.606, 0.9674, 0.7836], ["O", 0.2206, 0.7258, 0.5004], ["O", 0.9316, 0.3153, 0.8686], ["Si", 0.6453, 0.7739, 0.7343], ["O", 0.0939, 0.1684, 0.8956], ["O", 0.4986, 0.2889, 0.5539], ["O", 0.1177, 0.7572, 0.7927], ["O", 0.9185, 0.2341, 0.639], ["O", 0.4749, 0.4311, 0.7111], ["O", 0.5799, 0.4723, 0.8992], ["O", 0.2305, 0.0703, 0.9497], ["Hf", 0.9929, 0.6331, 0.7792], ["Hf", 0.9736, 0.3935, 0.6094], ["O", 0.1732, 0.1133, 0.6481], ["Hf", 0.2574, 0.8937, 0.5205], ["O", 0.9288, 0.8833, 0.964], ["Hf", 0.429, 0.1324, 0.5753], ["Hf", 0.1663, 0.1574, 0.5468], ["O", 0.6867, 0.9112, 0.8201], ["O", 0.8403, 0.1996, 0.7742]]}, "definitions": "The barrier for holes is the channel's valence edge less the insulator's, and that for electrons is the insulator's conduction edge less the channel's. By our own rule, the glass's valence edge passes over one filled level for every 20 anions, which in oxides usually puts it 0.2 to 0.7 eV under the highest, and with nitrogen can put it further. Its conduction edge passes over up to as many empty levels that are spread over fewer than ten atoms.", "run_times": ["r²SCAN and HSE06 on the channel's crystal in our DFT code (8 atoms): 28 s on 16 vCPUs (AMD EPYC).", "melt, quench and vibrations of the glass with PET-MAD, 6 runs (99 atoms): 1,576 to 2,757 s each on 4 vCPUs (AMD EPYC).", "r²SCAN relaxation of the glass in our DFT code, 6 runs (99 atoms): 158 to 299 s each on 16 vCPUs (AMD EPYC, Intel Xeon).", "levels of the glass in our DFT code, once with HSE06 and twice with dielectric-dependent PBE0, 6 runs (99 atoms): 419 to 753 s each on 16 vCPUs (AMD EPYC, Intel Xeon).", "melt and quench of the insulator on the channel with PET-MAD, 10 runs (241 atoms): 789 to 1,068 s each on 16 vCPUs (AMD EPYC, Intel Xeon).", "r²SCAN relaxation of the stack in our DFT code, 10 runs (241 atoms): 368 to 852 s each on 16 vCPUs (AMD EPYC, Intel Xeon)."]}